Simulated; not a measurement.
{"formula": "ZnInGaO4", "crystal": "ordered InGaZnO4", "space_group": "R3m", "property": "how much a point defect lowers the lattice thermal conductivity", "of": {"defect": "Fe on Ga's site", "site": "3a (0, 0, 0.4313)", "charge": 0, "unpaired_electrons": 5, "guest's_distance_from_that_site_in_r²SCAN_Å": 0.0, "masses_amu": {"Fe": 55.8, "Ga": 69.7}, "1e20_per_cm3_as_percent_of_the_atoms": 0.12}, "series": ["Defects on Ga's site in ordered InGaZnO4, at a charge of 0, as scatterers of heat", "Fe on Ga's site in ordered InGaZnO4, at each charge, as a scatterer of heat", "Fe on Ga's site in different crystals, at a charge of 0, as a scatterer of heat"], "method": {"programs": "VASP 6.6.1 for the forces, phono3py 4.13 for three-phonon scattering and the Boltzmann equation, FourPhonon 1.3 for four-phonon scattering, and our own scripts for the sum over the three lowest branches, isotope scattering (by Tamura's formula), relaxations, force constants and T-matrix", "steps": ["The defect's spin and starting structure were taken from a separate search of ours in VASP, among several structures. By that search's energies in r²SCAN, set against HSE06's band edges, this is its stable charge for Fermi levels from 1.36 to 3.03 eV above the valence-band top, in a gap of 3.03 eV.", "It was relaxed in r²SCAN in supercells of 63 and 175 sites, and from r²SCAN's structure in HSE06 and in PBEsol in 63, each at that method's own lattice constants, with its spin held. Its distances and stretching constants are given for the large supercell in r²SCAN, and for the small one in the other two. ", "In each of those, force constants were calculated for the guest and its first neighbours, and for any far-moved or spin-bearing atoms and their neighbours, by moves of ±0.02 Å, with symmetry used for equivalent atoms. In r²SCAN's small supercell that was done for the nearest 15 atoms, out to about the second neighbours, and every method takes the outer ones' part from there. HSE06 and PBEsol take the change from the small supercell to the large one from r²SCAN. Further out, to about 9 Å, the change in the force constants comes from the defect's strain and the pure crystal's third-order constants.", "Each phonon's rate of scattering is the T-matrix's, which holds to all orders for one defect in an endless crystal (after Mingo and others, 2010). It's averaged over the defect's orientations, multiplied by the concentration, and added to the phonon's other rates. A rate that is given for a frequency is a weighted mean over the phonons within about 12% of it, each scaled to it as the fourth power (or within about 20% and as the square, for the pure crystal's). So near a sharp resonance it can be far from the rate at that very frequency. Mass and bonds interfere, so their separate parts don't add up to the whole. A resonance here is a frequency at which one scattering channel's phase shift rises through an odd multiple of π/2, where that channel scatters as strongly as it can. It may be sharp or very broad, and is counted only if the shift goes on by at least 0.1π before it falls back. The shifts are found with the crystal's spectrum smoothed over about 0.2% of its highest frequency, so a resonance that needs a sharper feature of that spectrum, such as a flat band's edge, isn't counted. In 200 tests on coarser grids of frequencies and wavevectors, 96% gave the same result within 3%. In the others the lowest resonance moved by up to 60%, or was found on only one grid.", "The pure crystal was relaxed in each method, at 0 K and with no thermal expansion. HSE06's was relaxed in r²SCAN with the hybrid's change in the forces and stress added, as found in a supercell of 63 atoms.", "Its harmonic force constants come from moving each atom by ±0.02 Å, in r²SCAN in a supercell of 224 atoms. HSE06's and PBEsol's are those, plus the method's own difference from r²SCAN in 63 atoms. Each supercell has one k-point, away from Γ, and a cutoff of 420 eV. The dipoles' long-range part has VASP's Born charges in PBEsol, and the electronic permittivity in r²SCAN from our DFT code. It's multiplied by 1.07 in HSE06 and 0.89 in PBEsol, as fitted to their distant force constants.", "Its third- and fourth-order constants were fitted to the forces in small, randomly shaken supercells, in r²SCAN and in PBEsol. HSE06 has no fit of its own. It takes r²SCAN's, with the third order multiplied by 0.97, the ratio of the two methods' cubic forces in one shaken supercell.", "The conductivity is the lattice's alone, with three-phonon, four-phonon and natural isotope scattering, and is a mean over directions unless one is named. Relaxation times were summed over a mesh of 4,761 wavevectors, except in the three lowest branches, which our own script summed over 6,000 distinct ones that crowd towards Γ. There the three- and four-phonon rates are interpolated, with the three-phonon ones near Γ calculated on meshes two and four times as fine. For longer waves than were calculated, both are taken to fall as the square of the frequency. What the full solution of the Boltzmann equation adds to the relaxation times' result was taken from a mesh of 729 wavevectors, and the tunnelling between branches was added."], "known_error": "This method missed our pass mark against measurements at 300 K. For 11 impurities that give few free carriers, r²SCAN's added thermal resistivity is typically off by a factor of 1.6, either way, where the mark was 1.5. The worst three are off by 2.5 to 3, and the conductivity itself typically by 22%. Of 21 pairs of their samples that differ clearly, 15 are in the right order. A twelfth impurity gave no result. No oxide is in that check. The change in the force constants is cut off beyond the nearest atoms, in every method alike. Against r²SCAN's own forces for a frozen sound wave, on ten dopants, that put the bonds' part of the scattering off by about 10% in the middle of the acoustic band, and by a typical factor of 1.5 (2.7 at worst) at the lowest frequencies tested, either way. Against published calculations of 12 defects, r²SCAN's added resistivity is within 40% for nine. For three shallow dopants it's about two to four times smaller than theirs, which we haven't explained."}, "results": {"r²SCAN": {"mean_conductivity_at_300_K_W_per_m_K": {"pure": 24.6, "1e17 per cm³": 24.6, "1e18 per cm³": 24.6, "1e19 per cm³": 24.6, "1e20 per cm³": 24.5, "1e21 per cm³": 23.2}, "defects_per_cm3_that_lower_it_by": {"a tenth": "over 1e21", "half": "over 1e21"}, "with_1e20_defects_per_cm3": {"fall_at_300_K_percent": 0.66, "added_thermal_resistivity_at_300_K_m_K_per_kW": 0.27, "conductivity_at_300_K_with_part_of_the_scattering_W_per_m_K": {"the change of mass alone": 24.6, "the change of the bonds alone": 24.5}, "other_conductivities_W_per_m_K": {"across c, at 300 K": {"pure": 27.8, "with_defects": 27.6}, "along c, at 300 K": {"pure": 18.2, "with_defects": 18.2}, "at 200 K": {"pure": 43.5, "with_defects": 43.0}, "at 400 K": {"pure": 17.2, "with_defects": 17.1}, "at 600 K": {"pure": 10.6, "with_defects": 10.6}, "with boundaries that limit free paths to 20 nm, at 300 K": {"pure": 5.76, "with_defects": 5.73}, "with boundaries that limit free paths to 100 nm, at 300 K": {"pure": 10.4, "with_defects": 10.3}, "with boundaries that limit free paths to 1000 nm, at 300 K": {"pure": 17.0, "with_defects": 16.8}}, "below_which_half_of_the_heat_is_carried_by_relaxation_times_at_300_K": {"frequency_THz": {"pure": 1.7}, "free_path_nm": {"pure": 180}}, "mean_scattering_rates_of_phonons_at_300_K_per_ns": {"0.5 THz": {"by_the_defects": 0.00095, "by_their_mass_alone": 0.00023, "by_their_bonds_alone": 0.00073, "in_the_pure_crystal": 1.8}, "1 THz": {"by_the_defects": 0.014, "by_their_mass_alone": 0.0037, "by_their_bonds_alone": 0.011, "in_the_pure_crystal": 8.0}, "1.5 THz": {"by_the_defects": 0.072, "by_their_mass_alone": 0.021, "by_their_bonds_alone": 0.056, "in_the_pure_crystal": 21}, "2 THz": {"by_the_defects": 0.23, "by_their_mass_alone": 0.055, "by_their_bonds_alone": 0.2, "in_the_pure_crystal": 37}, "3 THz": {"by_the_defects": 1.8, "by_their_mass_alone": 0.1, "by_their_bonds_alone": 2.1, "in_the_pure_crystal": 130}, "4 THz": {"by_the_defects": 1.6, "by_their_mass_alone": 0.52, "by_their_bonds_alone": 4.2, "in_the_pure_crystal": 170}}}, "lowest_resonance": "none up to 6.1 THz, below which over 90% of the pure crystal's heat is carried", "the_guest's_neighbours": [{"to": "3 O", "distance_Å": 1.93, "stretching_constant_eV_per_Å2": 7.6}, {"to": "1 O", "distance_Å": 1.99, "stretching_constant_eV_per_Å2": 4.3}, {"to": "1 O", "distance_Å": 2.01, "stretching_constant_eV_per_Å2": 4.0}], "Ga's_neighbours_in_the_pure_crystal": [{"to": "3 O", "distance_Å": 1.92, "stretching_constant_eV_per_Å2": 7.7}, {"to": "1 O", "distance_Å": 1.95, "stretching_constant_eV_per_Å2": 5.6}, {"to": "1 O", "distance_Å": 1.97, "stretching_constant_eV_per_Å2": 5.3}], "principal_stiffnesses_against_moving_that_atom_alone_eV_per_Å2": {"Fe": [15.0, 19.4, 19.4], "Ga in the pure crystal": [17.6, 20.7, 20.7]}}, "HSE06": {"mean_conductivity_at_300_K_W_per_m_K": {"pure": 25.5, "1e17 per cm³": 25.5, "1e18 per cm³": 25.5, "1e19 per cm³": 25.5, "1e20 per cm³": 25.3, "1e21 per cm³": 24.1}, "defects_per_cm3_that_lower_it_by": {"a tenth": "over 1e21", "half": "over 1e21"}, "with_1e20_defects_per_cm3": {"fall_at_300_K_percent": 0.61, "added_thermal_resistivity_at_300_K_m_K_per_kW": 0.24, "conductivity_at_300_K_with_part_of_the_scattering_W_per_m_K": {"the change of mass alone": 25.4, "the change of the bonds alone": 25.3}, "other_conductivities_W_per_m_K": {"across c, at 300 K": {"pure": 28.7, "with_defects": 28.5}, "along c, at 300 K": {"pure": 19.1, "with_defects": 19.0}, "at 200 K": {"pure": 44.8, "with_defects": 44.4}, "at 400 K": {"pure": 17.8, "with_defects": 17.7}, "at 600 K": {"pure": 11.0, "with_defects": 11.0}, "with boundaries that limit free paths to 20 nm, at 300 K": {"pure": 5.88, "with_defects": 5.84}, "with boundaries that limit free paths to 100 nm, at 300 K": {"pure": 10.7, "with_defects": 10.6}, "with boundaries that limit free paths to 1000 nm, at 300 K": {"pure": 17.4, "with_defects": 17.3}}, "below_which_half_of_the_heat_is_carried_by_relaxation_times_at_300_K": {"frequency_THz": {"pure": 1.7}, "free_path_nm": {"pure": 180}}, "mean_scattering_rates_of_phonons_at_300_K_per_ns": {"0.5 THz": {"by_the_defects": 0.00079, "by_their_mass_alone": 0.00022, "by_their_bonds_alone": 0.00059, "in_the_pure_crystal": 1.7}, "1 THz": {"by_the_defects": 0.012, "by_their_mass_alone": 0.0035, "by_their_bonds_alone": 0.0089, "in_the_pure_crystal": 8.2}, "1.5 THz": {"by_the_defects": 0.056, "by_their_mass_alone": 0.02, "by_their_bonds_alone": 0.042, "in_the_pure_crystal": 20}, "2 THz": {"by_the_defects": 0.18, "by_their_mass_alone": 0.051, "by_their_bonds_alone": 0.15, "in_the_pure_crystal": 35}, "3 THz": {"by_the_defects": 1.7, "by_their_mass_alone": 0.08, "by_their_bonds_alone": 1.9, "in_the_pure_crystal": 120}, "4 THz": {"by_the_defects": 1.2, "by_their_mass_alone": 0.52, "by_their_bonds_alone": 2.8, "in_the_pure_crystal": 170}}}, "lowest_resonance": "none up to 6.1 THz, below which over 90% of the pure crystal's heat is carried", "the_guest's_neighbours": [{"to": "3 O", "distance_Å": 1.93, "stretching_constant_eV_per_Å2": 7.5}, {"to": "2 O", "distance_Å": 2.0, "stretching_constant_eV_per_Å2": 4.2}], "Ga's_neighbours_in_the_pure_crystal": [{"to": "3 O", "distance_Å": 1.91, "stretching_constant_eV_per_Å2": 7.0}, {"to": "2 O", "distance_Å": 1.96, "stretching_constant_eV_per_Å2": 4.8}], "principal_stiffnesses_against_moving_that_atom_alone_eV_per_Å2": {"Fe": [15.7, 20.1, 20.1], "Ga in the pure crystal": [17.0, 20.2, 20.2]}}, "PBEsol": {"mean_conductivity_at_300_K_W_per_m_K": {"pure": 23.3, "1e17 per cm³": 23.3, "1e18 per cm³": 23.3, "1e19 per cm³": 23.3, "1e20 per cm³": 23.1, "1e21 per cm³": 21.7}, "defects_per_cm3_that_lower_it_by": {"a tenth": "over 1e21", "half": "over 1e21"}, "with_1e20_defects_per_cm3": {"fall_at_300_K_percent": 0.79, "added_thermal_resistivity_at_300_K_m_K_per_kW": 0.34, "conductivity_at_300_K_with_part_of_the_scattering_W_per_m_K": {"the change of mass alone": 23.2, "the change of the bonds alone": 23.1}, "other_conductivities_W_per_m_K": {"across c, at 300 K": {"pure": 26.2, "with_defects": 26.0}, "along c, at 300 K": {"pure": 17.5, "with_defects": 17.4}, "at 200 K": {"pure": 41.0, "with_defects": 40.4}, "at 400 K": {"pure": 16.3, "with_defects": 16.2}, "at 600 K": {"pure": 10.2, "with_defects": 10.1}, "with boundaries that limit free paths to 20 nm, at 300 K": {"pure": 5.48, "with_defects": 5.44}, "with boundaries that limit free paths to 100 nm, at 300 K": {"pure": 9.81, "with_defects": 9.72}, "with boundaries that limit free paths to 1000 nm, at 300 K": {"pure": 16.0, "with_defects": 15.9}}, "below_which_half_of_the_heat_is_carried_by_relaxation_times_at_300_K": {"frequency_THz": {"pure": 1.6}, "free_path_nm": {"pure": 190}}, "mean_scattering_rates_of_phonons_at_300_K_per_ns": {"0.5 THz": {"by_the_defects": 0.0011, "by_their_mass_alone": 0.00025, "by_their_bonds_alone": 0.00089, "in_the_pure_crystal": 1.9}, "1 THz": {"by_the_defects": 0.017, "by_their_mass_alone": 0.0041, "by_their_bonds_alone": 0.014, "in_the_pure_crystal": 8.4}, "1.5 THz": {"by_the_defects": 0.09, "by_their_mass_alone": 0.023, "by_their_bonds_alone": 0.071, "in_the_pure_crystal": 22}, "2 THz": {"by_the_defects": 0.31, "by_their_mass_alone": 0.058, "by_their_bonds_alone": 0.28, "in_the_pure_crystal": 40}, "3 THz": {"by_the_defects": 1.9, "by_their_mass_alone": 0.14, "by_their_bonds_alone": 2.2, "in_the_pure_crystal": 120}, "4 THz": {"by_the_defects": 3.3, "by_their_mass_alone": 0.86, "by_their_bonds_alone": 8.4, "in_the_pure_crystal": 190}}}, "lowest_resonance": "none up to 5.8 THz, below which over 90% of the pure crystal's heat is carried", "the_guest's_neighbours": [{"to": "3 O", "distance_Å": 1.93, "stretching_constant_eV_per_Å2": 7.2}, {"to": "1 O", "distance_Å": 1.99, "stretching_constant_eV_per_Å2": 3.9}, {"to": "1 O", "distance_Å": 2.02, "stretching_constant_eV_per_Å2": 3.5}], "Ga's_neighbours_in_the_pure_crystal": [{"to": "3 O", "distance_Å": 1.91, "stretching_constant_eV_per_Å2": 6.9}, {"to": "1 O", "distance_Å": 1.96, "stretching_constant_eV_per_Å2": 5.1}, {"to": "1 O", "distance_Å": 1.97, "stretching_constant_eV_per_Å2": 4.8}], "principal_stiffnesses_against_moving_that_atom_alone_eV_per_Å2": {"Fe": [13.5, 17.9, 17.9], "Ga in the pure crystal": [16.3, 19.0, 19.0]}}}, "agreement": "At 300 K, 1e20 of these defects per cm³ lower the mean conductivity by 0.66% in r²SCAN, 0.61% in HSE06 and 0.79% in PBEsol. So the methods roughly agree on the added resistivity, whose largest value is 1.41 times the smallest. Beside that of the Ga that it replaces, the guest's mean stiffness is 9% lower in r²SCAN, 3% lower in HSE06 and 9% lower in PBEsol. In every method the change of the bonds alone scatters more than that of mass. None of them has a resonance in the range that was searched.", "structure": {"host": {"cell_in_Å": {"r²SCAN": {"a": 3.317, "c": 25.809}, "HSE06": {"a": 3.313, "c": 25.837}, "PBEsol": {"a": 3.317, "c": 25.791}}, "sites_in_r²SCAN": [["Zn", "3a", 0.0, 0.0, -0.0004], ["In", "3a", 0.0, 0.0, 0.2153], ["Ga", "3a", 0.0, 0.0, 0.4313], ["O", "3a", 0.0, 0.0, 0.0973], ["O", "3a", 0.0, 0.0, 0.3548], ["O", "3a", 0.0, 0.0, 0.507], ["O", "3a", 0.0, 0.0, 0.9232]], "starting_structure": "a calculated one from the Materials Project"}, "the_guest's_place_in_r²SCAN_as_fractions_of_the_cell": [0.0, 0.0, 0.431], "nearby_atoms_in_r²SCAN_in_Å_from_the_guest_with_x_along_a_and_y_in_the_plane_of_a_and_b": [["Fe", 0.0, 0.0, 0.0], ["O", -1.67, 0.97, -0.01], ["O", 0.0, -1.93, -0.01], ["O", 1.67, 0.97, -0.01], ["O", 0.0, 0.0, 1.99], ["O", 0.0, 0.0, -2.01], ["Zn", -1.66, 0.96, -2.54], ["Zn", 0.0, -1.92, -2.54], ["Zn", 1.66, 0.96, -2.54], ["Ga", 1.66, -2.88, 0.01], ["Ga", 1.66, 2.88, 0.01], ["Ga", -1.66, 2.88, 0.01], ["Ga", 3.32, 0.0, 0.01], ["Ga", -3.32, 0.0, 0.01], ["Ga", -1.66, -2.88, 0.01]]}, "notes": {"on all the methods": ["These values are for this defect alone, spread at random, with no clusters or precipitates. The higher concentrations may be far more than the crystal can dissolve.", "Scattering by the defect's spin, or by its hopping between equivalent distortions, is left out.", "Spin–orbit coupling is left out.", "In r²SCAN, the added resistivity at 1e20 per cm³ changes by 0.13% without the finest mesh of wavevectors, by relaxation times, and by 14% if the second neighbours' own force constants come from the strain alone.", "The real material's atoms are disordered, which scatters phonons strongly. This ordered model conducts much better, so a defect lowers its conductivity by a larger share.", "The pure crystal's own force constants and scattering rates were calculated once beforehand, in 1,491 core-hours, which the runs below leave out."]}, "run_times": ["r²SCAN relaxation in VASP (63 atoms): 1,625 s on 16 vCPUs (Intel Xeon).", "r²SCAN force constants in VASP, 3 runs (63 atoms): 1,833 to 2,584 s each on 16 vCPUs (AMD EPYC, Intel Xeon).", "the change in the force constants, and the supercell's stability, 4 runs: 1 to 2 s each on 4 vCPUs (AMD EPYC, Intel Xeon).", "r²SCAN relaxation in VASP (175 atoms): 3,687 s on 32 vCPUs (Intel Xeon).", "r²SCAN force constants in VASP, 4 runs (175 atoms): 4,160 to 8,238 s each on 32 vCPUs (AMD EPYC, Intel Xeon).", "the T-matrix, and the Boltzmann equation in phono3py, 3 runs: 179 to 293 s each on 16 vCPUs (AMD EPYC, Intel Xeon).", "the scattering's phase shifts, for any resonances, 3 runs: 92 to 99 s each on 16 vCPUs (AMD EPYC).", "HSE06 relaxation in VASP (63 atoms): 1,414 s on 32 vCPUs (AMD EPYC).", "HSE06 single point, with the orbitals' phases, in VASP (63 atoms): 663 s on 32 vCPUs (AMD EPYC).", "HSE06 force constants in VASP, 4 runs (63 atoms): 2,211 to 3,048 s each on 32 vCPUs (AMD EPYC).", "PBEsol relaxation in VASP (63 atoms): 311 s on 16 vCPUs (AMD EPYC).", "PBEsol force constants in VASP (63 atoms): 1,938 s on 16 vCPUs (Intel Xeon)."]}